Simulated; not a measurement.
{"formula": "Cd3Zn3(BO3)4", "space_group": "R3", "property": "orbital make-up of the electronic states", "method": {"name": "r²SCAN, with Löwdin's projections of the states", "program": "our DFT code", "known_error": "In our tests on 61 crystals, our DFT code and VASP agreed within 0.05 eV on a centre and 1 point on a share nine times in ten, but another choice of orbitals often changes a share by 10 to 60% of itself, and typically moves a centre by 0.1 eV, or by 0.3 for an early metal's d and 0.7 for a metal's p."}, "notes": ["Our DFT code projects the states on free atoms' orbitals, made orthogonal by Löwdin's method, and our own script averages over energy, so counts and shares are approximate.", "A shell's centre is the mean energy of the middle 80% of its filled states, over all its element's atoms, and its marks are the means around their 10% and 90% points. Its count includes its share of the bonds, so a formally empty shell has one too.", "What a shell has below the lowest energy that is counted, as in the 2s bands of N, O and F, is left out, so its count can be short.", "In our tests against measurement (in arXiv:1505.05245 and arXiv:2007.11150), r²SCAN put the d states of Zn and Cd 1.6 to 3.2 eV too high.", "Energies are from the valence-band top, and states are counted down to −12 eV, or −17 for Cd 4d and Zn 3d. A shell may have gaps between its marks, so its centre is a mean and needn't be a level. Weight in a distant band can pull a mark far out, and the centre too.", "The shares of the highest filled and the lowest empty state are means over any states that are degenerate with them. Those within 0.3 eV can differ, since a flatter band nearby can outweigh that state.", "The remaining notes are on the crystal's structure and ground state.", "The gap in r²SCAN is typically 20 to 30% too narrow, by our tests."], "caution": "Some of these results are doubtful; see the notes after them.", "values": {"filled_shells": {"Cd 4d": {"electrons_per_atom": 9.9, "centre_eV": -6.57, "lower_mark_eV": -7.3, "upper_mark_eV": -4.5}, "Zn 3d": {"electrons_per_atom": 9.9, "centre_eV": -4.28, "lower_mark_eV": -5.7, "upper_mark_eV": -2.2}, "B 2p": {"electrons_per_atom": 1.0, "centre_eV": -4.61, "lower_mark_eV": -6.8, "upper_mark_eV": -2.4}, "O 2p": {"electrons_per_atom": 5.1, "centre_eV": -3.12, "lower_mark_eV": -6.6, "upper_mark_eV": -0.7}}, "shares_within_0.3_eV_of_the_valence_band_top_percent": {"O 2p": 87, "Zn 3d": 8, "Cd 4d": 4, "the rest": 2}, "shares_within_0.3_eV_of_the_conduction_band_bottom_percent": {"O 2p": 6, "the rest": 93}, "shares_of_the_highest_filled_state_percent": {"O 2p": 87, "Zn 3d": 7, "Cd 4d": 4, "the rest": 2}, "shares_of_the_lowest_empty_state_percent": {"O 2p": 4, "the rest": 96}}, "structure": {"cell": {"a": 8.395, "c": 12.391}, "sites": [["Cd", "9b", 0.014, 0.3237, 0], ["Zn", "9b", 0.0019, 0.6917, 0.5051], ["B", "3a", 0, 0, 0.1388], ["B", "3a", 0, 0, 0.3877], ["B", "3a", 0, 0, 0.6214], ["B", "3a", 0, 0, 0.873], ["O", "9b", 0.0603, 0.8748, 0.6215], ["O", "9b", 0.0558, 0.8713, 0.3853], ["O", "9b", 0.0781, 0.1889, 0.1385], ["O", "9b", 0.0911, 0.9018, 0.8737]], "relaxed_in": "r²SCAN", "starting_structure": "a calculated one from the Materials Project"}, "ground_state": {"method": "r²SCAN", "program": "our DFT code", "energy_above_hull_meV_per_atom": 28, "magnetic_order": "none"}, "notes_on_the_results": {"notes": ["The rest of the states lies in shells that aren't named, such as most elements' outer s, or in no orbital, as between the atoms. At the conduction-band bottom it is so large that the named shells are a poor description. Most metals' empty p shells aren't projected on, so their neighbours' counts and shares take in part of that weight."]}, "run_times": {"this_property": ["Our DFT code, r²SCAN single point with density of states (22 atoms, 4×4×4 k-mesh, 9×9×9 k-mesh for the density of states): 60 s on 16 vCPUs (Intel Xeon)."]}}